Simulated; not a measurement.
{"formula": "K2ZrI2Br4", "space_group": "C2/m", "property": "orbital make-up of the electronic states", "method": {"name": "r²SCAN+rVV10, with Löwdin's projections of the states", "program": "our DFT code", "known_error": "In our tests on 61 crystals, our DFT code and VASP agreed within 0.05 eV on a centre and 1 point on a share nine times in ten, but another choice of orbitals often changes a share by 10 to 60% of itself, and typically moves a centre by 0.1 eV, or by 0.3 for an early metal's d and 0.7 for a metal's p."}, "notes": ["Our DFT code projects the states on free atoms' orbitals, made orthogonal by Löwdin's method, and our own script averages over energy, so counts and shares are approximate.", "A shell's centre is the mean energy of the middle 80% of its filled states, over all its element's atoms, and its marks are the means around their 10% and 90% points. Its count includes its share of the bonds, so a formally empty shell has one too.", "Energies are from the valence-band top, and states are counted down to −17 eV. A shell may have gaps between its marks, so its centre is a mean and needn't be a level. Weight in a distant band can pull a mark far out, and the centre too.", "The shares of the highest filled and the lowest empty state are means over any states that are degenerate with them. Those within 0.3 eV can differ, since a flatter band nearby can outweigh that state.", "The rest of the states lies in shells that aren't named, such as most elements' outer s, or in no orbital, as between the atoms. Most metals' empty p shells aren't projected on, so their neighbours' counts and shares take in part of that weight.", "These states are calculated without spin–orbit coupling, which would split Br 4p and I 5p.", "The remaining notes are on the crystal's structure and ground state.", "The gap of a halide in r²SCAN+rVV10 is typically 25 to 35% too narrow, by our tests.", "With spin–orbit coupling a gap in r²SCAN+rVV10 is usually too narrow, so it needn't be nearer the real one than the gap without."], "values": {"filled_shells": {"K 3p": {"electrons_per_atom": 6.0, "centre_eV": -12.52, "lower_mark_eV": -12.6, "upper_mark_eV": -12.5}, "Zr 4d": {"electrons_per_atom": 2.5, "centre_eV": null, "lower_mark_eV": null, "upper_mark_eV": -1.5}, "I 5p": {"electrons_per_atom": 5.4, "centre_eV": -0.94, "lower_mark_eV": -2.4, "upper_mark_eV": -0.1}, "Br 4p": {"electrons_per_atom": 5.5, "centre_eV": -1.75, "lower_mark_eV": -2.9, "upper_mark_eV": -0.5}}, "shares_within_0.3_eV_of_the_valence_band_top_percent": {"I 5p": 67, "Br 4p": 31, "Zr 4d": 1, "the rest": 1}, "shares_within_0.3_eV_of_the_conduction_band_bottom_percent": {"Zr 4d": 79, "Br 4p": 10, "I 5p": 6, "the rest": 5}, "shares_of_the_highest_filled_state_percent": {"I 5p": 73, "Br 4p": 26, "the rest": 1}, "shares_of_the_lowest_empty_state_percent": {"Zr 4d": 83, "Br 4p": 7, "I 5p": 4, "the rest": 7}}, "structure": {"cell": {"a": 13.412, "b": 7.484, "c": 7.636, "beta": 124.11}, "sites": [["K", "4i", 0.2482, 0, 0.7902], ["Zr", "2a", 0, 0, 0], ["I", "4i", 0.2521, 0, 0.3344], ["Br", "8j", 0.0396, 0.2465, 0.801]], "relaxed_in": "r²SCAN+rVV10", "starting_structure": "a calculated one from the Alexandria database"}, "ground_state": {"method": "r²SCAN+rVV10", "program": "our DFT code", "energy_above_hull_meV_per_atom": 13, "magnetic_order": "none"}, "notes_on_the_results": {"notes": ["Part of Zr 4d lies far down, among the s bands, which pull its lower mark down to −8.8 eV, and can pull its centre too, which comes out at −2.58 eV, so neither is given as a value.", "The highest energy at which K 3p holds most of the states is −12.43 eV, and the next band begins 1.15 eV above that."]}, "run_times": {"this_property": ["Our DFT code, r²SCAN+rVV10 single point with density of states (9 atoms, 100 k-points, 900-point k-mesh for the density of states): 46 s on 16 vCPUs (Intel Xeon)."]}}